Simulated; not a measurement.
{"formula": "RaHfS3", "space_group": "Pm-3m", "property": "relaxed structure and formation energy", "method": {"name": "r²SCAN+rVV10", "program": "dft", "known_error": "On compounds with a large volume per atom in our tests, it missed measured formation enthalpies by 0.06 eV per atom and volumes by 1.7% on average."}, "notes": ["A learned potential took the relaxation's first steps, and DFT finished it. No distortion of lower symmetry was looked for, except any that an order of spins or orbitals brings, so the crystal may be unstable against one.", "The values with spin–orbit coupling rest on a further run, with no atom moved. All the others leave it out.", "The hull is built from a list of measured and predicted phases of these elements, in the same method. Most of those were relaxed by a learned potential and then loosely by DFT, which in a few left the potential's cell as it was.", "In our tests the cohesive energies of 22 transition metals missed by 0.4 eV per atom on average, and a compound carries its elements' errors in proportion.", "The formation energy is relative to bcc Ra, hcp Hf and orthorhombic S₈.", "Nearly all the compounds of Ra from which the hull is built are copies of like elements' compounds, so a missing competing phase is likelier than usual.", "Radium has no stable isotope, so this crystal is radioactive.", "With spin–orbit coupling a gap in r²SCAN+rVV10 is usually too narrow, so it needn't be nearer the real one than the gap without."], "caution": "Some of these results are doubtful; see the notes after them.", "structure": {"cell": {"a": 5.003}, "sites": [["Ra", "1a", 0, 0, 0], ["Hf", "1b", 0.5, 0.5, 0.5], ["S", "3c", 0, 0.5, 0.5]], "relaxed_in": "r²SCAN+rVV10", "before_relaxation": {"source": "a calculated one, made by putting other elements into a structure from the Materials Project or the Crystallography Open Database, with its cell estimated from like compounds, by learned potentials and a fit to DFT's volumes", "space_group": "Amm2", "cell": {"a": 5.03, "b": 7.116, "c": 7.116}, "sites": [["Ra", "2a", 0, 0, 0], ["Hf", "2b", 0.5, 0, 0.4841], ["S", "2a", 0, 0, 0.4936], ["S", "4e", 0.5, 0.2486, 0.7416]]}}, "values": {"formation_energy_eV_per_atom": -2.131, "energy_above_hull_meV_per_atom": 0, "cohesive_energy_eV_per_atom": 5.65, "band_gap_eV": 1.06, "gap_is_direct": false, "least_direct_gap_eV": 1.39, "density_g_per_cm3": 6.64, "volume_Å3_per_atom": 25.05, "magnetic_order": "none", "formation_energy_with_spin_orbit_eV_per_atom": -2.127, "band_gap_with_spin_orbit_eV": 0.95, "least_direct_gap_with_spin_orbit_eV": 1.19, "dimensions_of_bonding": 3, "is_polar": false, "nearest_neighbours_Å": {"Hf–S": 2.5, "Ra–S": 3.54}, "neighbours": {"Ra": "12 S at 3.54 Å [RaS₁₂ cuboctahedron]", "Hf": "6 S at 2.50 Å [HfS₆ octahedron]", "S": "2 Hf at 2.50 Å (180° apart) and 4 Ra at 3.54 Å"}, "lowest_mixture_of_other_formulas": [{"formula": "Ra6Hf5S16", "space_group": "I4/mmm", "share_of_atoms": 0.9, "formation_energy_eV_per_atom": -2.157, "structure_is_by_analogy": true}, {"formula": "HfS2", "space_group": "P-3m1", "share_of_atoms": 0.1, "formation_energy_eV_per_atom": -1.806, "structure_is_from": "the Materials Project"}], "energy_above_that_mixture_meV_per_atom": -10}, "notes_on_the_results": {"notes": ["The crystal's relaxation began in space group Amm2 with 5 atoms in the primitive cell, and ended within 0.03 Å of the higher symmetry of space group Pm-3m.", "Through its 12 S, Ra shares faces with 6 Ra and 8 Hf, and corners with 12 Ra. Through its 6 S, Hf shares faces with 8 Ra, and corners with 6 Hf (Hf–S–Hf 180°).", "Another structure of this formula, one built by analogy with a form of BaHfS₃, in space group Pnma, lies 4 meV per atom below the crystal, which counts as a tie, and has nearly the same volume.", "No moments survive from a start with parallel spins.", "The band gap is indirect, from R to Γ. The least direct gap lies at Γ.", "At its size, the gap in r²SCAN+rVV10 is typically 20 to 40% too narrow, by our tests, and can be under half the real one."]}, "run_times": {"relaxation_and_ground_state": ["r²SCAN+rVV10 single point, 2 runs (5 atoms): 13 s (54 k-points) and 45 s (96 k-points, spin-polarised) on 4 vCPUs (Intel Xeon).", "r²SCAN+rVV10 relaxation, 2 runs (5 atoms): 24 s (288 k-points, 4 steps) and 1.7 min (96 k-points, 8 steps) on 4 vCPUs.", "r²SCAN+rVV10 single point with band energies, 2 runs (5 atoms, 5×5×5 k-mesh): 8 s (bands at 10 k-points) and 20 s (bands at 36 k-points) on 4 vCPUs (Intel Xeon).", "r²SCAN+rVV10+SOC single point with band energies, 2 runs (5 atoms, 54 k-points): 25 s (bands at 9 k-points) and 86 s (with a search for the band edges over many further k-points) on 4 vCPUs (Intel Xeon).", "Together these used 21 vCPU-minutes."]}}